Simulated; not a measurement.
{"formula": "C12H8Cl2MnN4", "space_group": "P2_1/c", "property": "infrared spectrum", "method": {"name": "r²SCAN+rVV10, from the harmonic vibrations at Γ and the Born charges, with those charges from Berry phases, and with the electronic permittivity in HSE06", "program": "dft", "known_error": "In our tests of r²SCAN on 200 measured infrared and Raman lines of 41 crystals, half of the frequencies were within 1.6% and nine in ten within 7%, soft ones worst, but no intensity was compared with a measurement; none of those tests was on a magnet."}, "notes": ["In our tests HSE06's electronic permittivity was 5% below the measured one in MnO, and 7 to 25% below PBEsol+U's in four oxides.", "By symmetry, the optical modes are 39Ag + 39Bg, seen in Raman spectra alone; and 41Au + 40Bu, seen in infrared spectra alone.", "Only a few kinds of bond are examined in naming a mode's motion, so it may also stretch others.", "The lines are at their harmonic, transverse frequencies. Stability away from Γ wasn't calculated. Intensities are areas, averaged over directions and for a mole of the formula as it's written. A relative one has the largest as 100, and is null where symmetry forbids the line. Brackets give the direction of the field that is absorbed. Only the main shares of the kinetic energy are given.", "Harmonic stretches of bonds to H lie several per cent above the real ones.", "The remaining notes are on the crystal's structure and ground state.", "Without a U, the gap in r²SCAN+rVV10 of a compound with moments on an open d shell can be several times too narrow.", "r²SCAN+rVV10 can choose the wrong magnetic order, or give one to a crystal that really has none."], "caution": "Some of these results are doubtful; see the notes after them.", "values": {"infrared_active_lines": 81, "strongest_line_cm-1": 188, "its_intensity_km_per_mol": 225, "total_intensity_km_per_mol": 2137, "highest_polar_longitudinal_frequency_cm-1": 3218, "lines": [{"frequency_cm-1": 20, "symmetry": "Au (∥ b)", "relative_intensity": 0, "raman_active": false, "kinetic_energy": "C 36%, Cl 25%, Mn 19%"}, {"frequency_cm-1": 29, "symmetry": "Au (∥ b)", "relative_intensity": 0, "raman_active": false, "kinetic_energy": "Cl 29%, C 28%, Mn 22%"}, {"frequency_cm-1": 40, "symmetry": "Ag", "relative_intensity": null, "raman_active": true, "kinetic_energy": "C 52%, N 44%", "motion": "shifts C₆H₄N₂ groups"}, {"frequency_cm-1": 41, "symmetry": "Bg", "relative_intensity": null, "raman_active": true, "kinetic_energy": "N 58%, C 40%", "motion": "turns C₆H₄N₂ groups"}, {"frequency_cm-1": 44, "symmetry": "Au (∥ b)", "relative_intensity": 0, "raman_active": false, "kinetic_energy": "C 47%, N 46%", "motion": "shifts C₆H₄N₂ groups"}, {"frequency_cm-1": 46, "symmetry": "Bu (⊥ b)", "relative_intensity": 2, "raman_active": false, "kinetic_energy": "C 46%, N 45%"}, {"frequency_cm-1": 52, "symmetry": "Bg", "relative_intensity": null, "raman_active": true, "kinetic_energy": "C 72%", "motion": "shifts C₆H₄N₂ groups"}, {"frequency_cm-1": 53, "symmetry": "Au (∥ b)", "relative_intensity": 1, "raman_active": false, "kinetic_energy": "N 36%, C 25%, Mn 19%"}, {"frequency_cm-1": 55, "symmetry": "Ag", "relative_intensity": null, "raman_active": true, "kinetic_energy": "C 67%, N 17%", "motion": "shifts C₆H₄N₂ groups"}, {"frequency_cm-1": 60, "symmetry": "Bu (⊥ b)", "relative_intensity": 0, "raman_active": false, "kinetic_energy": "C 30%, N 27%, Mn 22%"}, {"frequency_cm-1": 66, "symmetry": "Ag", "relative_intensity": null, "raman_active": true, "kinetic_energy": "C 65%, N 24%", "motion": "turns C₆H₄N₂ groups"}, {"frequency_cm-1": 70, "symmetry": "Bu (⊥ b)", "relative_intensity": 4, "raman_active": false, "kinetic_energy": "C 33%, Cl 22%, Mn 20%"}, {"frequency_cm-1": 77, "symmetry": "Bu (⊥ b)", "relative_intensity": 0, "raman_active": false, "kinetic_energy": "C 54%, Mn 15%"}, {"frequency_cm-1": 92, "symmetry": "Au (∥ b)", "relative_intensity": 0, "raman_active": false, "kinetic_energy": "C 66%, N 18%"}, {"frequency_cm-1": 93, "symmetry": "Bg", "relative_intensity": null, "raman_active": true, "kinetic_energy": "C 70%, N 24%"}, {"frequency_cm-1": 112, "symmetry": "Bu (⊥ b)", "relative_intensity": 0, "raman_active": false, "kinetic_energy": "N 38%, C 24%, Mn 18%"}, {"frequency_cm-1": 112, "symmetry": "Ag", "relative_intensity": null, "raman_active": true, "kinetic_energy": "C 58%, N 22%, Cl 16%", "motion": "shifts C₆H₄N₂ groups"}, {"frequency_cm-1": 113, "symmetry": "Bg", "relative_intensity": null, "raman_active": true, "kinetic_energy": "C 54%, N 29%", "motion": "turns C₆H₄N₂ groups"}, {"frequency_cm-1": 117, "symmetry": "Ag", "relative_intensity": null, "raman_active": true, "kinetic_energy": "C 44%, N 38%", "motion": "turns C₆H₄N₂ groups"}, {"frequency_cm-1": 123, "symmetry": "Bg", "relative_intensity": null, "raman_active": true, "kinetic_energy": "C 43%, N 34%, Cl 20%"}, {"frequency_cm-1": 123, "symmetry": "Au (∥ b)", "relative_intensity": 9, "raman_active": false, "kinetic_energy": "N 32%, C 29%, Cl 25%"}, {"frequency_cm-1": 127, "symmetry": "Au (∥ b)", "relative_intensity": 0, "raman_active": false, "kinetic_energy": "C 38%, Mn 24%, N 24%", "motion": "turns C₆H₄N₂ groups"}, {"frequency_cm-1": 132, "symmetry": "Bu (⊥ b)", "relative_intensity": 3, "raman_active": false, "kinetic_energy": "N 39%, C 36%", "motion": "turns C₆H₄N₂ groups"}, {"frequency_cm-1": 135, "symmetry": "Bg", "relative_intensity": null, "raman_active": true, "kinetic_energy": "Cl 42%, C 34%, N 19%"}, {"frequency_cm-1": 136, "symmetry": "Ag", "relative_intensity": null, "raman_active": true, "kinetic_energy": "N 42%, C 32%, Cl 22%", "motion": "turns C₆H₄N₂ groups"}, {"frequency_cm-1": 140, "symmetry": "Ag", "relative_intensity": null, "raman_active": true, "kinetic_energy": "Cl 62%, C 21%"}, {"frequency_cm-1": 142, "symmetry": "Bg", "relative_intensity": null, "raman_active": true, "kinetic_energy": "Cl 64%, C 18%"}, {"frequency_cm-1": 146, "symmetry": "Ag", "relative_intensity": null, "raman_active": true, "kinetic_energy": "Cl 81%"}, {"frequency_cm-1": 148, "symmetry": "Bg", "relative_intensity": null, "raman_active": true, "kinetic_energy": "Cl 56%, C 32%"}, {"frequency_cm-1": 155, "symmetry": "Bu (⊥ b)", "relative_intensity": 9, "raman_active": false, "kinetic_energy": "Cl 55%, C 26%"}, {"frequency_cm-1": 158, "symmetry": "Au (∥ b)", "relative_intensity": 25, "raman_active": false, "kinetic_energy": "Cl 33%, C 30%, N 16%"}, {"frequency_cm-1": 161, "symmetry": "Bg", "relative_intensity": null, "raman_active": true, "kinetic_energy": "C 61%, N 24%", "motion": "bends C₆H₄N₂ groups"}, {"frequency_cm-1": 168, "symmetry": "Au (∥ b)", "relative_intensity": 7, "raman_active": false, "kinetic_energy": "C 37%, Cl 33%"}, {"frequency_cm-1": 182, "symmetry": "Bu (⊥ b)", "relative_intensity": 29, "raman_active": false, "kinetic_energy": "C 28%, Mn 28%, Cl 20%"}, {"frequency_cm-1": 183, "symmetry": "Au (∥ b)", "relative_intensity": 1, "raman_active": false, "kinetic_energy": "Cl 31%, C 25%, N 19%"}, {"frequency_cm-1": 185, "symmetry": "Ag", "relative_intensity": null, "raman_active": true, "kinetic_energy": "C 62%, N 28%", "motion": "bends C₆H₄N₂ groups"}, {"frequency_cm-1": 188, "symmetry": "Bu (⊥ b)", "relative_intensity": 100, "raman_active": false, "kinetic_energy": "Cl 37%, Mn 30%, C 22%"}, {"frequency_cm-1": 194, "symmetry": "Bu (⊥ b)", "relative_intensity": 15, "raman_active": false, "kinetic_energy": "Mn 53%, C 34%"}, {"frequency_cm-1": 196, "symmetry": "Au (∥ b)", "relative_intensity": 1, "raman_active": false, "kinetic_energy": "Mn 54%, C 32%"}, {"frequency_cm-1": 201, "symmetry": "Au (∥ b)", "relative_intensity": 0, "raman_active": false, "kinetic_energy": "Cl 36%, Mn 23%, C 23%"}, {"frequency_cm-1": 203, "symmetry": "Bu (⊥ b)", "relative_intensity": 17, "raman_active": false, "kinetic_energy": "C 37%, Cl 28%, N 19%"}, {"frequency_cm-1": 204, "symmetry": "Ag", "relative_intensity": null, "raman_active": true, "kinetic_energy": "N 46%, C 43%", "motion": "bends C₆H₄N₂ groups"}, {"frequency_cm-1": 205, "symmetry": "Bg", "relative_intensity": null, "raman_active": true, "kinetic_energy": "N 53%, C 38%", "motion": "bends C₆H₄N₂ groups"}, {"frequency_cm-1": 224, "symmetry": "Bg", "relative_intensity": null, "raman_active": true, "kinetic_energy": "Cl 97%"}, {"frequency_cm-1": 226, "symmetry": "Ag", "relative_intensity": null, "raman_active": true, "kinetic_energy": "Cl 91%"}, {"frequency_cm-1": 248, "symmetry": "Au (∥ b)", "relative_intensity": 49, "raman_active": false, "kinetic_energy": "Mn 56%, Cl 35%"}, {"frequency_cm-1": 255, "symmetry": "Bu (⊥ b)", "relative_intensity": 14, "raman_active": false, "kinetic_energy": "Mn 55%, Cl 33%"}, {"frequency_cm-1": 365, "symmetry": "Au (∥ b)", "relative_intensity": 0, "raman_active": false, "kinetic_energy": "C 72%, H 19%", "motion": "bends C₆H₄N₂ groups"}, {"frequency_cm-1": 367, "symmetry": "Bg", "relative_intensity": null, "raman_active": true, "kinetic_energy": "C 72%, H 19%", "motion": "bends C₆H₄N₂ groups"}, {"frequency_cm-1": 369, "symmetry": "Ag", "relative_intensity": null, "raman_active": true, "kinetic_energy": "C 72%, H 22%", "motion": "bends C₆H₄N₂ groups"}, {"frequency_cm-1": 369, "symmetry": "Bu (⊥ b)", "relative_intensity": 0, "raman_active": false, "kinetic_energy": "C 72%, H 22%", "motion": "bends C₆H₄N₂ groups"}, {"frequency_cm-1": 412, "symmetry": "Au (∥ b)", "relative_intensity": 0, "raman_active": false, "kinetic_energy": "C 50%, N 30%, H 20%", "motion": "bends C₆H₄N₂ groups"}, {"frequency_cm-1": 413, "symmetry": "Bg", "relative_intensity": null, "raman_active": true, "kinetic_energy": "C 50%, N 30%, H 20%", "motion": "bends C₆H₄N₂ groups"}, {"frequency_cm-1": 415, "symmetry": "Bu (⊥ b)", "relative_intensity": 10, "raman_active": false, "kinetic_energy": "C 54%, N 28%, H 17%", "motion": "bends C₆H₄N₂ groups"}, {"frequency_cm-1": 415, "symmetry": "Ag", "relative_intensity": null, "raman_active": true, "kinetic_energy": "C 54%, N 29%, H 17%", "motion": "bends C₆H₄N₂ groups"}, {"frequency_cm-1": 478, "symmetry": "Ag", "relative_intensity": null, "raman_active": true, "kinetic_energy": "C 59%, N 37%", "motion": "bends C₆H₄N₂ groups"}, {"frequency_cm-1": 479, "symmetry": "Bu (⊥ b)", "relative_intensity": 2, "raman_active": false, "kinetic_energy": "C 60%, N 36%", "motion": "bends C₆H₄N₂ groups"}, {"frequency_cm-1": 481, "symmetry": "Bg", "relative_intensity": null, "raman_active": true, "kinetic_energy": "C 59%, N 37%", "motion": "bends C₆H₄N₂ groups"}, {"frequency_cm-1": 482, "symmetry": "Au (∥ b)", "relative_intensity": 0, "raman_active": false, "kinetic_energy": "C 59%, N 37%", "motion": "bends C₆H₄N₂ groups"}, {"frequency_cm-1": 573, "symmetry": "Au (∥ b)", "relative_intensity": 1, "raman_active": false, "kinetic_energy": "C 89%", "motion": "bends C₆H₄N₂ groups"}, {"frequency_cm-1": 574, "symmetry": "Bu (⊥ b)", "relative_intensity": 0, "raman_active": false, "kinetic_energy": "C 89%", "motion": "bends C₆H₄N₂ groups"}, {"frequency_cm-1": 577, "symmetry": "Bg", "relative_intensity": null, "raman_active": true, "kinetic_energy": "C 90%", "motion": "bends C₆H₄N₂ groups"}, {"frequency_cm-1": 577, "symmetry": "Ag", "relative_intensity": null, "raman_active": true, "kinetic_energy": "C 88%", "motion": "bends C₆H₄N₂ groups"}, {"frequency_cm-1": 578, "symmetry": "Au (∥ b)", "relative_intensity": 0, "raman_active": false, "kinetic_energy": "C 78%", "motion": "bends C₆H₄N₂ groups"}, {"frequency_cm-1": 578, "symmetry": "Bg", "relative_intensity": null, "raman_active": true, "kinetic_energy": "C 78%", "motion": "bends C₆H₄N₂ groups"}, {"frequency_cm-1": 579, "symmetry": "Bu (⊥ b)", "relative_intensity": 11, "raman_active": false, "kinetic_energy": "C 78%", "motion": "bends C₆H₄N₂ groups"}, {"frequency_cm-1": 580, "symmetry": "Ag", "relative_intensity": null, "raman_active": true, "kinetic_energy": "C 79%", "motion": "bends C₆H₄N₂ groups"}, {"frequency_cm-1": 653, "symmetry": "Bg", "relative_intensity": null, "raman_active": true, "kinetic_energy": "C 66%, N 29%", "motion": "bends C₆H₄N₂ groups"}, {"frequency_cm-1": 654, "symmetry": "Ag", "relative_intensity": null, "raman_active": true, "kinetic_energy": "C 65%, N 30%", "motion": "bends C₆H₄N₂ groups"}, {"frequency_cm-1": 654, "symmetry": "Au (∥ b)", "relative_intensity": 11, "raman_active": false, "kinetic_energy": "C 65%, N 29%", "motion": "bends C₆H₄N₂ groups"}, {"frequency_cm-1": 655, "symmetry": "Bu (⊥ b)", "relative_intensity": 12, "raman_active": false, "kinetic_energy": "C 65%, N 30%", "motion": "bends C₆H₄N₂ groups"}, {"frequency_cm-1": 705, "symmetry": "Ag", "relative_intensity": null, "raman_active": true, "kinetic_energy": "H 45%, C 37%, N 17%", "motion": "bends C₆H₄N₂ groups"}, {"frequency_cm-1": 705, "symmetry": "Bu (⊥ b)", "relative_intensity": 68, "raman_active": false, "kinetic_energy": "H 45%, C 38%, N 17%", "motion": "bends C₆H₄N₂ groups"}, {"frequency_cm-1": 723, "symmetry": "Au (∥ b)", "relative_intensity": 3, "raman_active": false, "kinetic_energy": "C 47%, H 36%, N 17%", "motion": "bends C₆H₄N₂ groups"}, {"frequency_cm-1": 723, "symmetry": "Bg", "relative_intensity": null, "raman_active": true, "kinetic_energy": "C 47%, H 36%, N 17%", "motion": "bends C₆H₄N₂ groups"}, {"frequency_cm-1": 802, "symmetry": "Ag", "relative_intensity": null, "raman_active": true, "kinetic_energy": "C 65%, N 28%"}, {"frequency_cm-1": 802, "symmetry": "Bu (⊥ b)", "relative_intensity": 1, "raman_active": false, "kinetic_energy": "C 65%, N 29%"}, {"frequency_cm-1": 804, "symmetry": "Bg", "relative_intensity": null, "raman_active": true, "kinetic_energy": "C 65%, N 29%"}, {"frequency_cm-1": 805, "symmetry": "Au (∥ b)", "relative_intensity": 5, "raman_active": false, "kinetic_energy": "C 65%, N 29%"}, {"frequency_cm-1": 825, "symmetry": "Bu (⊥ b)", "relative_intensity": 36, "raman_active": false, "kinetic_energy": "H 58%, C 38%", "motion": "bends C₆H₄N₂ groups"}, {"frequency_cm-1": 825, "symmetry": "Ag", "relative_intensity": null, "raman_active": true, "kinetic_energy": "H 56%, C 39%", "motion": "bends C₆H₄N₂ groups"}, {"frequency_cm-1": 837, "symmetry": "Au (∥ b)", "relative_intensity": 2, "raman_active": false, "kinetic_energy": "H 66%, C 31%", "motion": "bends C₆H₄N₂ groups"}, {"frequency_cm-1": 837, "symmetry": "Bg", "relative_intensity": null, "raman_active": true, "kinetic_energy": "H 67%, C 30%", "motion": "bends C₆H₄N₂ groups"}, {"frequency_cm-1": 953, "symmetry": "Bg", "relative_intensity": null, "raman_active": true, "kinetic_energy": "H 71%, C 27%", "motion": "bends C₆H₄N₂ groups"}, {"frequency_cm-1": 954, "symmetry": "Au (∥ b)", "relative_intensity": 0, "raman_active": false, "kinetic_energy": "H 72%, C 27%", "motion": "bends C₆H₄N₂ groups"}, {"frequency_cm-1": 958, "symmetry": "Bu (⊥ b)", "relative_intensity": 5, "raman_active": false, "kinetic_energy": "H 70%, C 30%", "motion": "bends C₆H₄N₂ groups"}, {"frequency_cm-1": 959, "symmetry": "Ag", "relative_intensity": null, "raman_active": true, "kinetic_energy": "H 70%, C 29%", "motion": "bends C₆H₄N₂ groups"}, {"frequency_cm-1": 972, "symmetry": "Bg", "relative_intensity": null, "raman_active": true, "kinetic_energy": "H 68%, C 32%", "motion": "bends C₆H₄N₂ groups"}, {"frequency_cm-1": 973, "symmetry": "Au (∥ b)", "relative_intensity": 0, "raman_active": false, "kinetic_energy": "H 68%, C 32%", "motion": "bends C₆H₄N₂ groups"}, {"frequency_cm-1": 996, "symmetry": "Bu (⊥ b)", "relative_intensity": 1, "raman_active": false, "kinetic_energy": "H 71%, C 29%", "motion": "bends C₆H₄N₂ groups"}, {"frequency_cm-1": 997, "symmetry": "Ag", "relative_intensity": null, "raman_active": true, "kinetic_energy": "H 70%, C 29%", "motion": "bends C₆H₄N₂ groups"}, {"frequency_cm-1": 1016, "symmetry": "Ag", "relative_intensity": null, "raman_active": true, "kinetic_energy": "H 69%, C 31%", "motion": "bends C₆H₄N₂ groups"}, {"frequency_cm-1": 1016, "symmetry": "Bu (⊥ b)", "relative_intensity": 1, "raman_active": false, "kinetic_energy": "H 69%, C 31%", "motion": "bends C₆H₄N₂ groups"}, {"frequency_cm-1": 1031, "symmetry": "Au (∥ b)", "relative_intensity": 1, "raman_active": false, "kinetic_energy": "H 72%, C 28%", "motion": "bends C₆H₄N₂ groups"}, {"frequency_cm-1": 1032, "symmetry": "Bg", "relative_intensity": null, "raman_active": true, "kinetic_energy": "H 71%, C 28%", "motion": "bends C₆H₄N₂ groups"}, {"frequency_cm-1": 1047, "symmetry": "Au (∥ b)", "relative_intensity": 2, "raman_active": false, "kinetic_energy": "C 78%", "motion": "bends C₆H₄N₂ groups"}, {"frequency_cm-1": 1048, "symmetry": "Bg", "relative_intensity": null, "raman_active": true, "kinetic_energy": "C 81%", "motion": "bends C₆H₄N₂ groups"}, {"frequency_cm-1": 1053, "symmetry": "Ag", "relative_intensity": null, "raman_active": true, "kinetic_energy": "C 62%, H 22%, N 16%", "motion": "bends C₆H₄N₂ groups"}, {"frequency_cm-1": 1055, "symmetry": "Bu (⊥ b)", "relative_intensity": 21, "raman_active": false, "kinetic_energy": "C 63%, H 22%, N 15%", "motion": "bends C₆H₄N₂ groups"}, {"frequency_cm-1": 1069, "symmetry": "Au (∥ b)", "relative_intensity": 11, "raman_active": false, "kinetic_energy": "C 48%, H 34%, N 18%"}, {"frequency_cm-1": 1070, "symmetry": "Bg", "relative_intensity": null, "raman_active": true, "kinetic_energy": "C 46%, H 35%, N 19%"}, {"frequency_cm-1": 1070, "symmetry": "Ag", "relative_intensity": null, "raman_active": true, "kinetic_energy": "C 59%, H 30%"}, {"frequency_cm-1": 1072, "symmetry": "Bu (⊥ b)", "relative_intensity": 10, "raman_active": false, "kinetic_energy": "C 59%, H 30%"}, {"frequency_cm-1": 1135, "symmetry": "Ag", "relative_intensity": null, "raman_active": true, "kinetic_energy": "H 67%, C 29%", "motion": "bends C₆H₄N₂ groups"}, {"frequency_cm-1": 1136, "symmetry": "Bu (⊥ b)", "relative_intensity": 23, "raman_active": false, "kinetic_energy": "H 67%, C 29%", "motion": "bends C₆H₄N₂ groups"}, {"frequency_cm-1": 1143, "symmetry": "Au (∥ b)", "relative_intensity": 20, "raman_active": false, "kinetic_energy": "H 68%, C 29%", "motion": "bends C₆H₄N₂ groups"}, {"frequency_cm-1": 1145, "symmetry": "Bg", "relative_intensity": null, "raman_active": true, "kinetic_energy": "H 69%, C 27%", "motion": "bends C₆H₄N₂ groups"}, {"frequency_cm-1": 1212, "symmetry": "Au (∥ b)", "relative_intensity": 2, "raman_active": false, "kinetic_energy": "H 64%, C 30%", "motion": "bends C₆H₄N₂ groups"}, {"frequency_cm-1": 1212, "symmetry": "Bg", "relative_intensity": null, "raman_active": true, "kinetic_energy": "H 62%, C 31%", "motion": "bends C₆H₄N₂ groups"}, {"frequency_cm-1": 1217, "symmetry": "Bu (⊥ b)", "relative_intensity": 6, "raman_active": false, "kinetic_energy": "H 54%, C 38%", "motion": "bends C₆H₄N₂ groups"}, {"frequency_cm-1": 1220, "symmetry": "Ag", "relative_intensity": null, "raman_active": true, "kinetic_energy": "C 53%, H 36%"}, {"frequency_cm-1": 1227, "symmetry": "Au (∥ b)", "relative_intensity": 1, "raman_active": false, "kinetic_energy": "C 59%, H 33%", "motion": "stretches C–C"}, {"frequency_cm-1": 1228, "symmetry": "Bg", "relative_intensity": null, "raman_active": true, "kinetic_energy": "C 60%, H 32%", "motion": "stretches C–C"}, {"frequency_cm-1": 1231, "symmetry": "Bu (⊥ b)", "relative_intensity": 23, "raman_active": false, "kinetic_energy": "C 50%, H 45%"}, {"frequency_cm-1": 1237, "symmetry": "Ag", "relative_intensity": null, "raman_active": true, "kinetic_energy": "H 62%, C 36%", "motion": "bends C₆H₄N₂ groups"}, {"frequency_cm-1": 1307, "symmetry": "Bu (⊥ b)", "relative_intensity": 0, "raman_active": false, "kinetic_energy": "C 66%, N 28%"}, {"frequency_cm-1": 1307, "symmetry": "Au (∥ b)", "relative_intensity": 3, "raman_active": false, "kinetic_energy": "C 67%, N 28%", "motion": "stretches C–N antisymmetrically"}, {"frequency_cm-1": 1308, "symmetry": "Bg", "relative_intensity": null, "raman_active": true, "kinetic_energy": "C 67%, N 28%"}, {"frequency_cm-1": 1308, "symmetry": "Ag", "relative_intensity": null, "raman_active": true, "kinetic_energy": "C 67%, N 28%", "motion": "stretches C–N antisymmetrically"}, {"frequency_cm-1": 1351, "symmetry": "Bg", "relative_intensity": null, "raman_active": true, "kinetic_energy": "H 74%, C 26%", "motion": "bends C₆H₄N₂ groups"}, {"frequency_cm-1": 1353, "symmetry": "Au (∥ b)", "relative_intensity": 4, "raman_active": false, "kinetic_energy": "H 73%, C 26%", "motion": "bends C₆H₄N₂ groups"}, {"frequency_cm-1": 1356, "symmetry": "Ag", "relative_intensity": null, "raman_active": true, "kinetic_energy": "H 73%, C 27%", "motion": "bends C₆H₄N₂ groups"}, {"frequency_cm-1": 1358, "symmetry": "Bu (⊥ b)", "relative_intensity": 2, "raman_active": false, "kinetic_energy": "H 72%, C 27%", "motion": "bends C₆H₄N₂ groups"}, {"frequency_cm-1": 1436, "symmetry": "Ag", "relative_intensity": null, "raman_active": true, "kinetic_energy": "C 45%, H 35%, N 20%"}, {"frequency_cm-1": 1436, "symmetry": "Bu (⊥ b)", "relative_intensity": 13, "raman_active": false, "kinetic_energy": "C 45%, H 35%, N 20%"}, {"frequency_cm-1": 1440, "symmetry": "Au (∥ b)", "relative_intensity": 62, "raman_active": false, "kinetic_energy": "C 45%, H 35%, N 20%"}, {"frequency_cm-1": 1442, "symmetry": "Bg", "relative_intensity": null, "raman_active": true, "kinetic_energy": "C 45%, H 35%, N 20%"}, {"frequency_cm-1": 1497, "symmetry": "Ag", "relative_intensity": null, "raman_active": true, "kinetic_energy": "C 53%, H 42%"}, {"frequency_cm-1": 1497, "symmetry": "Au (∥ b)", "relative_intensity": 0, "raman_active": false, "kinetic_energy": "C 53%, H 42%"}, {"frequency_cm-1": 1499, "symmetry": "Bu (⊥ b)", "relative_intensity": 64, "raman_active": false, "kinetic_energy": "C 53%, H 43%"}, {"frequency_cm-1": 1499, "symmetry": "Bg", "relative_intensity": null, "raman_active": true, "kinetic_energy": "C 53%, H 43%"}, {"frequency_cm-1": 1595, "symmetry": "Ag", "relative_intensity": null, "raman_active": true, "kinetic_energy": "C 80%", "motion": "stretches C–C"}, {"frequency_cm-1": 1595, "symmetry": "Bg", "relative_intensity": null, "raman_active": true, "kinetic_energy": "C 79%", "motion": "stretches C–C"}, {"frequency_cm-1": 1595, "symmetry": "Bu (⊥ b)", "relative_intensity": 1, "raman_active": false, "kinetic_energy": "C 80%", "motion": "stretches C–C"}, {"frequency_cm-1": 1596, "symmetry": "Au (∥ b)", "relative_intensity": 4, "raman_active": false, "kinetic_energy": "C 79%", "motion": "stretches C–C"}, {"frequency_cm-1": 1621, "symmetry": "Bu (⊥ b)", "relative_intensity": 57, "raman_active": false, "kinetic_energy": "C 82%", "motion": "stretches C–C antisymmetrically"}, {"frequency_cm-1": 1621, "symmetry": "Ag", "relative_intensity": null, "raman_active": true, "kinetic_energy": "C 82%", "motion": "stretches C–C antisymmetrically"}, {"frequency_cm-1": 1623, "symmetry": "Bg", "relative_intensity": null, "raman_active": true, "kinetic_energy": "C 83%", "motion": "stretches C–C antisymmetrically"}, {"frequency_cm-1": 1624, "symmetry": "Au (∥ b)", "relative_intensity": 13, "raman_active": false, "kinetic_energy": "C 82%", "motion": "stretches C–C antisymmetrically"}, {"frequency_cm-1": 2289, "symmetry": "Bu (⊥ b)", "relative_intensity": 79, "raman_active": false, "kinetic_energy": "C 63%, N 37%", "motion": "stretches C–N"}, {"frequency_cm-1": 2290, "symmetry": "Au (∥ b)", "relative_intensity": 2, "raman_active": false, "kinetic_energy": "C 63%, N 37%", "motion": "stretches C–N"}, {"frequency_cm-1": 2290, "symmetry": "Ag", "relative_intensity": null, "raman_active": true, "kinetic_energy": "C 63%, N 37%", "motion": "stretches C–N"}, {"frequency_cm-1": 2291, "symmetry": "Bg", "relative_intensity": null, "raman_active": true, "kinetic_energy": "C 63%, N 37%", "motion": "stretches C–N"}, {"frequency_cm-1": 3180, "symmetry": "Au (∥ b)", "relative_intensity": 11, "raman_active": false, "kinetic_energy": "H 92%", "motion": "stretches C–H"}, {"frequency_cm-1": 3180, "symmetry": "Bg", "relative_intensity": null, "raman_active": true, "kinetic_energy": "H 92%", "motion": "stretches C–H"}, {"frequency_cm-1": 3181, "symmetry": "Bu (⊥ b)", "relative_intensity": 2, "raman_active": false, "kinetic_energy": "H 92%", "motion": "stretches C–H"}, {"frequency_cm-1": 3181, "symmetry": "Ag", "relative_intensity": null, "raman_active": true, "kinetic_energy": "H 92%", "motion": "stretches C–H"}, {"frequency_cm-1": 3184, "symmetry": "Au (∥ b)", "relative_intensity": 24, "raman_active": false, "kinetic_energy": "H 91%", "motion": "stretches C–H"}, {"frequency_cm-1": 3185, "symmetry": "Ag", "relative_intensity": null, "raman_active": true, "kinetic_energy": "H 91%", "motion": "stretches C–H"}, {"frequency_cm-1": 3185, "symmetry": "Bg", "relative_intensity": null, "raman_active": true, "kinetic_energy": "H 91%", "motion": "stretches C–H"}, {"frequency_cm-1": 3185, "symmetry": "Bu (⊥ b)", "relative_intensity": 4, "raman_active": false, "kinetic_energy": "H 91%", "motion": "stretches C–H"}, {"frequency_cm-1": 3196, "symmetry": "Bu (⊥ b)", "relative_intensity": 8, "raman_active": false, "kinetic_energy": "H 91%", "motion": "stretches C–H"}, {"frequency_cm-1": 3196, "symmetry": "Ag", "relative_intensity": null, "raman_active": true, "kinetic_energy": "H 91%", "motion": "stretches C–H"}, {"frequency_cm-1": 3196, "symmetry": "Bg", "relative_intensity": null, "raman_active": true, "kinetic_energy": "H 91%", "motion": "stretches C–H"}, {"frequency_cm-1": 3196, "symmetry": "Au (∥ b)", "relative_intensity": 1, "raman_active": false, "kinetic_energy": "H 91%", "motion": "stretches C–H"}, {"frequency_cm-1": 3218, "symmetry": "Ag", "relative_intensity": null, "raman_active": true, "kinetic_energy": "H 92%", "motion": "stretches C–H"}, {"frequency_cm-1": 3218, "symmetry": "Bu (⊥ b)", "relative_intensity": 3, "raman_active": false, "kinetic_energy": "H 92%", "motion": "stretches C–H"}, {"frequency_cm-1": 3218, "symmetry": "Au (∥ b)", "relative_intensity": 16, "raman_active": false, "kinetic_energy": "H 92%", "motion": "stretches C–H"}, {"frequency_cm-1": 3218, "symmetry": "Bg", "relative_intensity": null, "raman_active": true, "kinetic_energy": "H 92%", "motion": "stretches C–H"}]}, "structure": {"cell": {"a": 3.616, "b": 15.152, "c": 11.341, "beta": 90.49}, "sites": [["Mn", "2a", 0, 0, 0], ["C", "4e", 0.0384, 0.2188, 0.3383], ["C", "4e", 0.0912, 0.7423, 0.2722], ["C", "4e", 0.11, 0.6777, 0.3584], ["C", "4e", 0.115, 0.07, 0.2662], ["C", "4e", 0.139, 0.131, 0.3586], ["C", "4e", 0.2701, 0.1064, 0.4727], ["N", "4e", -0.0047, 0.0937, 0.1591], ["N", "4e", 0.3786, 0.0906, 0.5666], ["H", "4e", 0.0667, 0.2322, 0.9071], ["H", "4e", 0.1769, 0.6907, 0.7913], ["H", "4e", 0.2185, 0.6923, 0.4455], ["H", "4e", 0.1971, 0.0018, 0.2788], ["Cl", "4e", 0.495, 0.0886, 0.902]], "relaxed_in": "r²SCAN+rVV10", "starting_structure": "a measured one from the Crystallography Open Database"}, "ground_state": {"method": "r²SCAN+rVV10", "program": "dft", "energy_above_hull_meV_per_atom": 274, "magnetic_order": "antiferromagnetic"}, "notes_on_the_results": {"notes": ["The Born charges, as means over directions and each element's atoms, are 2.34 for Mn, 0.11 for C, −0.66 for N, 0.18 for H and −1.20 for Cl. A line's dipole needn't follow from the mean Born charges, since their principal values run from −0.75 to 0.78 for C, from −0.98 to −0.45 for N and from −1.46 to −0.89 for Cl.", "The lowest vibration at Γ, at 20 cm⁻¹, is too near zero to tell whether the crystal would distort.", "The remaining notes are on the crystal's structure and ground state.", "Its volume ends 6% smaller than in the measured structure from which it began. The calculation leaves out thermal and zero-point expansion."]}, "run_times": {"this_property": ["r²SCAN+rVV10 finite-difference Γ-point phonons with their ground state (108 atoms, 12 k-points, spin-polarised): 1.8 h on 16 vCPUs (Intel Xeon).", "r²SCAN+rVV10 single point with Berry-phase polarisation, 82 runs (108 atoms, 24 k-points, spin-polarised): 17 s to 6.2 min each on 16 vCPUs, summing to 2.6 h.", "HSE06 single point (108 atoms, 4 k-points, spin-polarised): 2.8 min on 16 vCPUs (Intel Xeon).", "HSE06 DFPT permittivity and Born charges with their ground state (108 atoms, 4 k-points, further k-points of its own for the field's response, spin-polarised): 33 min on 32 vCPUs (Intel Xeon).", "Together these used 88 vCPU-hours."]}}